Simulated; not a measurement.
{"formula": "Na4BaBi2", "space_group": "R-3m", "property": "effective masses", "method": {"name": "r²SCAN+rVV10 without spin–orbit coupling or phonons, as the bare bands' conductivity masses, averaged over each edge's carriers at 300 K", "program": "The DFT code and BoltzTraP2 26.3.1", "known_error": "In our tests on two lead chalcogenides, of whose gaps spin–orbit coupling takes much, masses without it were about four times the measured ones or more."}, "notes": ["A carrier's mass is the harmonic mean over directions.", "The distance to the next band is the least at one k-point, among the states within 0.1 eV of the edge.", "Coordinates of k are in the reciprocal axes of the conventional cell.", "The remaining notes are on the crystal's structure and ground state.", "The ground state's two gaps alone don't show whether spin–orbit coupling has inverted the bands.", "Without spin–orbit coupling, the gap in r²SCAN+rVV10 of a compound of Pb, Bi or Po can be far wider than the real one, as it is in PbTe and Bi₂Te₃.", "With spin–orbit coupling a gap in r²SCAN+rVV10 is usually too narrow, unless the bands are inverted, so it needn't be nearer the real one than the gap without."], "caution": "Some of these results are doubtful; see the notes after them.", "structure": {"cell": {"a": 5.356, "c": 27.536}, "sites": [["Na", "6c", 0, 0, 0.1379], ["Na", "6c", 0, 0, 0.4188], ["Ba", "3a", 0, 0, 0], ["Bi", "6c", 0, 0, 0.2551]], "relaxed_in": "r²SCAN+rVV10", "starting_structure": "a calculated one from the Alexandria database"}, "values": {"electron_mass_mₑ": 0.085, "electron_masses_by_direction_mₑ": {"in the ab plane": 0.09, "along c": 0.076}, "electron_density_of_states_mass_mₑ": 0.078, "effective_density_of_conduction_states_at_300_K_per_cm3": 5.5e+17, "conduction_bottom_at": "Γ", "distance_to_the_next_conduction_band_eV": 1.48, "hole_mass_mₑ": 0.64, "hole_masses_by_direction_mₑ": {"in the ab plane": 1.2, "along c": 0.33}, "hole_density_of_states_mass_mₑ": 2.0, "effective_density_of_valence_states_at_300_K_per_cm3": 7.2e+19, "valence_top_at": "near k = (0.01, 0.1, 0.04)", "distance_to_the_next_valence_band_eV": 0.0}, "ground_state": {"method": "r²SCAN+rVV10", "program": "dft", "energy_above_hull_meV_per_atom": 13, "magnetic_order": "none"}, "notes_on_the_results": {"notes": ["Spin–orbit coupling, which is left out, takes much of HSE06's gap, so the real masses may be far from these, and even several times lighter.", "Spin–orbit coupling may invert these bands, which would make these masses false."]}, "run_times": {"this_property": ["r²SCAN+rVV10 single point with band energies, 2 runs (7 atoms, 108 k-points): 9 s (bands at 1 k-point) and 10 s (bands at 35 k-points) on 4 vCPUs (Intel Xeon).", "r²SCAN+rVV10 single point with band energies, 5 runs (7 atoms, 108 k-points): from 4 s (bands at 124 k-points) to 14 s (bands at 320 k-points) on 16 vCPUs (Intel Xeon), summing to 45 s.", "BoltzTraP2, band interpolation and Boltzmann transport (7 atoms, 4 bands, 570 irreducible k-points): 22 s on 4 vCPUs (AMD EPYC).", "Together these used 15 vCPU-minutes."]}}